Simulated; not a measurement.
{"formula": "Eu2InSbO7", "space_group": "Imma", "property": "Mössbauer parameters", "of": {"nucleus": "151Eu"}, "method": {"name": "r²SCAN", "program": "dft", "known_error": "In our tests its isomer shifts missed 26 measured ones by 1.3 mm/s on average, of a range of 14."}, "notes": ["The parameters are for atoms at rest. Velocities are for the γ ray of 21.54 keV. The coupling is eQVzz, for the ground level's tabulated quadrupole moment Q of +903 mb (Stone, IAEA, INDC(NDS)-0833, 2021). A site's number counts its element's sites in the structure's order.", "The isomer shift is against EuF₃, from the density at the nucleus by a straight line that is fitted to the measured shifts of 26 sites. It spreads the shifts of Eu(II) about half as widely again as they are measured. For Eu(III) it has held only in oxides and a fluoride. Beside Cl and Br, r²SCAN left that ion partly divalent, and its shift 4 mm/s too low. We haven't compared this nucleus's calculated couplings with measured ones.", "Spin–orbit coupling is left out, which can move the gradients at and beside Eu, In and Sb. In our tests it moved some heavy elements' by next to nothing, and Bi's in Bi₂Se₃ by over half.", "The gradients are those of the magnetic state, whose order, uneven filling of the orbitals or slight distortion can give a site a gradient or an asymmetry that the structure's symmetry forbids.", "The remaining notes are on the crystal's structure and ground state.", "r²SCAN puts Eu's filled 4f levels too high, which narrows the gap of a compound of divalent Eu or closes it, and its volume can be 5% too small. It also binds trivalent Eu too weakly, by about 0.6 eV for each Eu atom beyond its usual error, in our test against measurement.", "Beside the open 4f shell of trivalent Ce, Eu or Yb, the gap in r²SCAN usually opens at the 4f levels, and was 4 to 8 times too narrow in our tests on five oxides.", "r²SCAN can choose the wrong magnetic order, or give one to a crystal that really has none."], "caution": "The crystal's structure or ground state is in some doubt; see the notes after the results.", "values": {"sites": {"Eu1": {"isomer_shift_mm_per_s": 0.3, "quadrupole_coupling_mm_per_s": null}, "Eu2": {"isomer_shift_mm_per_s": 0.7, "quadrupole_coupling_mm_per_s": null}}, "mean_isomer_shift_mm_per_s": 0.5}, "structure": {"cell": {"a": 7.361, "b": 7.543, "c": 10.523}, "sites": [["Eu", "4a", 0, 0, 0], ["Eu", "4c", 0.25, 0.25, 0.25], ["In", "4d", 0.25, 0.25, 0.75], ["Sb", "4b", 0, 0, 0.5], ["O", "4e", 0, 0.25, 0.1292], ["O", "4e", 0, 0.25, 0.4349], ["O", "4e", 0, 0.25, 0.8539], ["O", "16j", 0.1982, 0.0271, 0.6246]], "relaxed_in": "r²SCAN", "starting_structure": "a guess, made by putting other elements into another crystal's structure, and relaxing or resizing it with learned potentials"}, "ground_state": {"method": "r²SCAN", "program": "dft", "energy_above_hull_meV_per_atom": 0, "magnetic_order": "ferromagnetic"}, "notes_on_the_results": {"notes": ["At Eu1 the calculation gives a quadrupole coupling eQVzz of −16.16 mm/s, from Vzz = −12.9 at 20° to its shortest bond (to O) and η = 0.53, with Vzz in 10²¹ V/m².", "At Eu2 the calculation gives a quadrupole coupling eQVzz of −19.12 mm/s, from Vzz = −15.2 towards a neighbouring O and η = 0.85, with Vzz in 10²¹ V/m².", "No quadrupole coupling is given as a value, since the f shell isn't half full, and this calculation can't be relied on for which of its orbitals are filled.", "No hyperfine field is given, since in our tests at Eu and Gd its contact part was 3 to 8 times the whole measured field.", "The remaining notes are on the crystal's structure and ground state.", "Its Eu has a moment of about 6 μB, which marks it as trivalent, or nearly so. The real trivalent ion has no moment in its ground state, since its orbital moment, which is left out here, cancels its spin. r²SCAN also puts its one empty majority-spin 4f level at or just above the Fermi level, which closes any real gap or makes it far too narrow."]}, "run_times": {"this_property": ["r²SCAN single point with electric field gradients (22 atoms, 128 k-points, spin-polarised): 92 s on 16 vCPUs (Intel Xeon)."]}}